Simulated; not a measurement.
{"formula": "RbRaAsS4", "space_group": "P2_1/m", "property": "relaxed structure and formation energy", "method": {"name": "r²SCAN+rVV10", "program": "dft", "known_error": "On compounds with a large volume per atom in our tests, it missed measured formation enthalpies by 0.06 eV per atom and volumes by 1.7% on average."}, "notes": ["A learned potential took the relaxation's first steps, and DFT finished it. No distortion of lower symmetry was looked for, except any that an order of spins or orbitals brings, so the crystal may be unstable against one.", "The values with spin–orbit coupling rest on a further run, with no atom moved. All the others leave it out.", "The hull is built from a list of measured and predicted phases of these elements, in the same method. Most of those were relaxed by a learned potential and then loosely by DFT, which in a few left the potential's cell as it was.", "A label such as S1 counts that element's sites, in the structure's order.", "The formation energy is relative to bcc Rb, bcc Ra, grey As and orthorhombic S₈.", "Our list of phases has no other structure of this formula, so none was compared.", "Nearly all the compounds of Ra from which the hull is built are copies of like elements' compounds, so a missing competing phase is likelier than usual.", "Radium has no stable isotope, so this crystal is radioactive.", "The gap in r²SCAN+rVV10 is typically 20 to 30% too narrow, by our tests."], "structure": {"cell": {"a": 6.85, "b": 6.9, "c": 9.375, "beta": 107.66}, "sites": [["Rb", "2e", 0.193, 0.25, 0.4222], ["Ra", "2e", 0.279, 0.25, 0.9633], ["As", "2e", 0.6807, 0.25, 0.7802], ["S", "2e", 0.827, 0.25, 0.0255], ["S", "2e", 0.9008, 0.25, 0.6582], ["S", "4f", 0.486, 0.5027, 0.7308]], "relaxed_in": "r²SCAN+rVV10", "before_relaxation": {"source": "a guess, made by putting other elements into another crystal's structure, with its cell estimated from like compounds, by learned potentials and a fit to DFT's volumes", "space_group": "P2_1/m", "cell": {"a": 7.043, "b": 6.886, "c": 9.496, "beta": 105.82}, "sites": [["Rb", "2e", 0.2157, 0.25, 0.4402], ["Ra", "2e", 0.2688, 0.25, 0.9605], ["As", "2e", 0.6847, 0.25, 0.7826], ["S", "2e", 0.8231, 0.25, 0.0205], ["S", "2e", 0.9006, 0.25, 0.6602], ["S", "4f", 0.4961, 0.5022, 0.735]]}}, "values": {"formation_energy_eV_per_atom": -1.217, "energy_above_hull_meV_per_atom": 0, "cohesive_energy_eV_per_atom": 3.77, "band_gap_eV": 2.18, "gap_is_direct": true, "least_direct_gap_eV": 2.18, "density_g_per_cm3": 4.05, "volume_Å3_per_atom": 30.16, "magnetic_order": "none", "formation_energy_with_spin_orbit_eV_per_atom": -1.216, "band_gap_with_spin_orbit_eV": 2.17, "least_direct_gap_with_spin_orbit_eV": 2.17, "dimensions_of_bonding": 3, "is_polar": false, "nearest_neighbours_Å": {"As–S": 2.15, "Ra–S": 3.22, "Rb–S": 3.4}, "neighbours": {"Rb": "8 S at 3.40 to 3.80 Å", "Ra": "9 S at 3.22 to 3.62 Å", "As": "4 S (1 at 2.15, 2 at 2.16 and 1 at 2.21 Å) [AsS₄ tetrahedron, angles 106 to 113°]", "S1": "1 As at 2.21 Å, 4 Ra (1 at 3.32, 2 at 3.53 and 1 at 3.62 Å) and 1 Rb at 3.80 Å", "S2": "1 As at 2.15 Å, 1 Ra at 3.22 Å and 3 Rb (1 at 3.40 and 2 at 3.55 Å)", "S3": "1 As at 2.16 Å, 2 Ra at 3.31 and 3.42 Å and 2 Rb at 3.42 and 3.45 Å"}, "shortest_distances_of_other_pairs_Å": {"Ra–As": 3.66, "Rb–As": 3.95}, "lowest_mixture_of_other_formulas": [{"formula": "Ra3As2S8", "space_group": "P-3m1", "share_of_atoms": 0.619, "formation_energy_eV_per_atom": -1.293, "structure_is_by_analogy": true}, {"formula": "Rb3AsS4", "space_group": "Pnma", "share_of_atoms": 0.381, "formation_energy_eV_per_atom": -1.069, "structure_is_from": "Alexandria"}], "energy_above_that_mixture_meV_per_atom": -9}, "notes_on_the_results": {"notes": ["Through its 9 S, Ra shares faces with 2 Ra and 1 As, edges with 2 Ra and 3 As, and corners with 4 Ra. Through its 4 S, As shares a face with 1 Ra, and edges with 3 Ra. That count leaves out Rb.", "The relaxed crystal is itself among the listed phases, one built by analogy with a form of RbBaAsS₄.", "No moments survive from a start with parallel spins.", "The band gap is direct, at the zone-boundary point k = (0.5, 0, 0). Here k is in the reciprocal axes of the conventional cell."]}, "run_times": {"relaxation_and_ground_state": ["The learned potential PET-MAD, first guess at the structure, which DFT may not use (14 atoms): 18 s on 4 vCPUs (AMD EPYC).", "r²SCAN+rVV10 single point, 2 runs (14 atoms): 17 s (18 k-points) and 53 s (24 k-points, spin-polarised) on 4 vCPUs (AMD EPYC).", "r²SCAN+rVV10 single point (14 atoms, 96 k-points): 25 s on 16 vCPUs (Intel Xeon).", "r²SCAN+rVV10 relaxation (14 atoms, 24 k-points, 8 steps): 49 s on 16 vCPUs (AMD EPYC).", "r²SCAN+rVV10 single point with band energies, 2 runs (14 atoms, 24 k-points): 13 s (bands at 18 k-points) and 25 s (bands at 76 k-points) on 16 vCPUs (Intel Xeon).", "r²SCAN+rVV10+SOC single point with band energies (14 atoms, 18 k-points, bands at 11 k-points): 75 s on 16 vCPUs (Intel Xeon).", "Together these used 56 vCPU-minutes."]}}